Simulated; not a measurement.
{"material": "amorphous Hf₅₈La₃₄Sr₈ oxide", "family": "amorphous high-κ oxides", "design": {"base": "Hf", "second": "Sr", "second_percent": 8, "third": "La", "third_percent": 34, "fourth": null, "fourth_percent": 0, "nitrogen": 0}, "nominal_atomic_percent": {"Hf": 21.09, "La": 12.36, "O": 63.64, "Sr": 2.91}, "method": "One cell of this glass, which learned potentials quenched from the melt and DFT then relaxed. One cell's values scatter about the glass's. Springs kept the hot anions from pairing. So fast a quench leaves more disorder than a real glass has, and the composition may really crystallise or unmix. VASP then calculated the cells in r²SCAN+rVV10 at one k-point, without spin. A cell counts as relaxed if no force is over 0.15 eV/Å. A learned potential proposes how the ions follow a strain or a field, and directions in which it slides are pinned. That can leave one cell's modulus a fifth too high. The moduli are Voigt's averages, an upper bound. Neighbours are counted within 1.32 times the cation's usual distance to its three nearest anions, and their means are over the cations. The mean bond length averages each kind of bond's median. The formation energy is from the elements' crystals and molecules, whose runs had their own cutoff and k-meshes, with no correction. The electrons' responses are plain r²SCAN's. The spectrum is of independent electrons on a finer mesh, with the empty bands raised by HSE06's shift. Tauc's line is fitted where α is 30,000 to 200,000 per cm, and no gap is given where it ends well below the cells' lowest transitions. The index is at 633 nm, from ε∞ in a finite field, with that spectrum's dispersion.", "check_against_measurements": {"summary": "Against measurements on dense films and bulk glasses of oxides and oxynitrides, this method's mean error, and its root-mean-square error in a change, were: density 1% low and 5% (45 cases); Young's modulus 18% low and 21% (29 cases); index 1% high and 3% (34 cases); dielectric constant κ 3% low and 37% (76 cases); Tauc gap 13% low and 23% (31 cases, and 1 with no value). Over amorphous materials of all sorts, they were 1% high and 2% for 50 bond lengths, and 1% high and 13% for 53 coordination numbers. No formation energy or thermal conductivity was compared.", "properties": {"density": {"bar": "met", "least_change_taken_as_resolved": "12%"}, "Young's modulus": {"bar": "missed, with an error in a change of 21% (23% among films), against a bar of 11% and 64% for predicting no change", "least_change_taken_as_resolved": "26%"}, "refractive index": {"bar": "missed, with an error in a change of 4.1% among films, against a bar of 3.5% and 19% for predicting no change", "least_change_taken_as_resolved": "7%"}, "dielectric constant κ": {"bar": "missed, with an error in a change of 37% (45% among films), against a bar of 15% and 90% for predicting no change", "least_change_taken_as_resolved": "57%"}, "Tauc gap": {"bar": "missed, with an error in a change of 23%, against a bar of 9% and 39% for predicting no change", "least_change_taken_as_resolved": "26%"}, "mean bond length": {"bar": "missed, with an error in a change of 2.7% among films, against a bar of 2% and 22% for predicting no change", "least_change_taken_as_resolved": "4%"}, "mean coordination number": {"bar": "missed, with an error in a change of 13% (15% among films), against a bar of 10% and 69% for predicting no change", "least_change_taken_as_resolved": "17%"}}}, "known_limit": "In the comparison with measurements, five of nine films with much La or Zr had a calculated κ of 1.6 to 1.8 times the measured one, though two of LaLuO₃ had a third too little. So a rise in κ that comes from adding either may not be real.", "atoms_in_the_cell": {"Hf": 20, "La": 12, "O": 61, "Sr": 3}, "density_g_per_cm3": 7.844, "youngs_modulus_gpa": 106.38, "mean_coordination": 6.486, "mean_bond_length_angstrom": 2.3, "formation_energy_ev_per_atom": -3.726, "static_dielectric_constant": 23.097, "refractive_index": 2.042, "tauc_gap_ev": 5.421, "bulk_modulus_gpa": 106.841, "shear_modulus_gpa": 39.871, "electronic_dielectric_constant": 4.05, "hse06_gap_between_levels_at_gamma_ev": 5.158, "failures": [], "structure_from_the_learned_potential": {"cubic_cell_side_angstrom": 11.143, "positions_angstrom": {"Hf": [[0.072, 0.893, 9.982], [6.771, 5.204, 7.487], [5.265, 2.765, 2.363], [0.973, 2.742, 7.589], [3.022, 5.156, 7.899], [9.849, 9.925, 1.025], [5.102, 8.325, 8.008], [2.739, 0.695, 1.631], [8.21, 11.112, 4.223], [9.778, 9.274, 8.94], [1.998, 0.783, 4.57], [6.932, 8.191, 2.823], [0.574, 5.102, 4.984], [10.484, 6.834, 2.656], [3.499, 0.117, 7.921], [2.71, 4.942, 2.658], [2.76, 3.358, 10.911], [10.668, 10.875, 6.372], [4.55, 6.249, 4.867], [8.06, 1.743, 1.153]], "La": [[4.94, 10.158, 4.748], [4.927, 2.781, 5.628], [1.656, 8.129, 9.728], [1.662, 8.04, 6.192], [6.049, 2.874, 9.826], [5.607, 10.508, 0.275], [4.801, 6.307, 10.978], [2.565, 8.472, 2.199], [8.088, 7.016, 10.492], [7.296, 0.38, 7.611], [10.993, 2.833, 2.237], [8.612, 7.708, 5.782]], "O": [[10.723, 2.605, 9.128], [6.622, 7.229, 7.358], [5.743, 8.527, 9.929], [3.774, 6.706, 3.052], [10.149, 7.332, 9.425], [4.045, 4.325, 1.217], [8.967, 0.895, 5.997], [1.498, 1.682, 0.19], [0.588, 1.489, 5.941], [1.463, 4.291, 0.973], [4.149, 4.264, 9.643], [8.312, 5.373, 6.356], [8.946, 1.53, 3.09], [1.531, 3.707, 3.787], [9.253, 3.346, 0.836], [1.262, 6.327, 3.03], [3.088, 9.334, 8.287], [2.964, 10.466, 3.359], [8.264, 9.969, 2.261], [6.516, 0.701, 5.248], [10.017, 0.154, 8.414], [11.051, 4.066, 6.517], [4.22, 4.344, 3.928], [1.567, 6.54, 8.103], [0.004, 9.134, 7.454], [3.667, 1.738, 3.279], [6.649, 3.338, 0.955], [4.096, 6.717, 8.733], [1.29, 10.266, 5.402], [7.288, 0.981, 10.557], [2.757, 7.139, 0.288], [3.141, 10.222, 0.579], [3.554, 0.729, 5.98], [9.717, 6.191, 0.965], [0.09, 9.946, 10.42], [6.769, 6.878, 1.24], [8.74, 7.34, 3.389], [6.554, 3.269, 3.822], [2.832, 3.272, 6.995], [5.326, 10.207, 7.239], [10.93, 6.974, 5.117], [9.949, 0.739, 0.557], [11.137, 8.645, 1.917], [6.328, 6.758, 4.169], [10.122, 4.749, 3.62], [6.297, 0.988, 2.073], [1.717, 4.035, 9.202], [1.681, 0.906, 8.559], [5.292, 9.202, 2.265], [6.999, 5.171, 9.483], [8.636, 9.297, 10.739], [2.448, 5.789, 5.698], [4.846, 0.984, 9.003], [4.086, 1.859, 0.553], [8.271, 9.391, 7.667], [4.171, 8.022, 5.87], [6.734, 3.058, 7.386], [7.101, 9.337, 4.56], [9.697, 9.899, 4.928], [1.033, 0.903, 2.79], [4.922, 5.068, 6.595]], "Sr": [[8.76, 3.226, 5.373], [10.723, 4.787, 10.257], [7.829, 4.976, 2.478]]}}, "structure_relaxed_by_dft": {"cubic_cell_side_angstrom": 11.109, "positions_angstrom": {"Hf": [[0.053, 0.901, 9.948], [6.764, 5.179, 7.46], [5.249, 2.753, 2.359], [0.961, 2.726, 7.562], [3.005, 5.135, 7.876], [9.838, 9.89, 1.03], [5.079, 8.303, 7.978], [2.725, 0.675, 1.616], [8.171, 11.093, 4.204], [9.734, 9.251, 8.92], [1.971, 0.806, 4.545], [6.913, 8.176, 2.809], [0.585, 5.088, 4.97], [10.469, 6.816, 2.669], [3.478, 0.117, 7.886], [2.71, 4.916, 2.644], [2.759, 3.331, 10.87], [10.631, 10.83, 6.346], [4.547, 6.223, 4.853], [8.043, 1.727, 1.158]], "La": [[4.914, 10.143, 4.725], [4.926, 2.766, 5.622], [1.66, 8.118, 9.721], [1.661, 8.02, 6.193], [6.038, 2.866, 9.807], [5.593, 10.473, 0.251], [4.785, 6.287, 10.959], [2.558, 8.437, 2.213], [8.072, 6.983, 10.461], [7.283, 0.393, 7.597], [10.96, 2.832, 2.208], [8.571, 7.682, 5.759]], "O": [[10.666, 2.608, 9.095], [6.61, 7.202, 7.348], [5.713, 8.513, 9.901], [3.779, 6.671, 3.038], [10.113, 7.308, 9.387], [4.049, 4.285, 1.208], [8.931, 0.889, 5.976], [1.492, 1.679, 0.175], [0.556, 1.493, 5.908], [1.469, 4.276, 0.97], [4.144, 4.254, 9.607], [8.295, 5.354, 6.317], [8.935, 1.544, 3.087], [1.538, 3.677, 3.794], [9.22, 3.339, 0.818], [1.277, 6.297, 3.06], [3.055, 9.294, 8.227], [2.948, 10.442, 3.345], [8.229, 9.947, 2.243], [6.483, 0.733, 5.228], [9.951, 0.162, 8.397], [11.014, 4.061, 6.503], [4.219, 4.32, 3.92], [1.535, 6.5, 8.112], [0.003, 9.108, 7.442], [3.644, 1.734, 3.264], [6.634, 3.319, 0.956], [4.066, 6.708, 8.706], [1.284, 10.235, 5.387], [7.277, 0.962, 10.52], [2.728, 7.074, 0.314], [3.108, 10.165, 0.553], [3.525, 0.745, 5.957], [9.699, 6.186, 0.971], [0.082, 9.919, 10.393], [6.74, 6.85, 1.241], [8.716, 7.341, 3.361], [6.55, 3.269, 3.806], [2.815, 3.252, 6.96], [5.3, 10.194, 7.226], [10.901, 6.963, 5.086], [9.924, 0.741, 0.573], [0.026, 8.622, 1.925], [6.33, 6.746, 4.176], [10.101, 4.741, 3.607], [6.293, 0.97, 2.087], [1.715, 3.991, 9.172], [1.643, 0.883, 8.511], [5.26, 9.173, 2.26], [6.993, 5.142, 9.454], [8.601, 9.265, 10.717], [2.453, 5.77, 5.707], [4.801, 0.99, 8.996], [4.088, 1.829, 0.554], [8.241, 9.354, 7.627], [4.163, 8.01, 5.835], [6.716, 3.042, 7.375], [7.071, 9.323, 4.544], [9.669, 9.88, 4.88], [1.015, 0.886, 2.759], [4.914, 5.051, 6.58]], "Sr": [[8.751, 3.209, 5.348], [10.711, 4.814, 10.183], [7.822, 4.958, 2.465]]}}, "run_times": ["melt and quench on the learned potential PET-MAD-S 1.6 (with VASP's single points, to correct its pressure), 6 runs (96 to 102 atoms): 5,899 to 9,606 s each on 4 vCPUs (AMD EPYC).", "r²SCAN+rVV10 relaxation in VASP, 6 runs (96 to 102 atoms): 541 to 3,178 s each on 16 vCPUs (AMD EPYC, Intel Xeon).", "r²SCAN response to a field in VASP, 4 runs (96 to 99 atoms): 2,019 to 4,123 s each on 16 vCPUs (AMD EPYC, Intel Xeon).", "r²SCAN+rVV10 force constants in VASP, 4 runs (96 to 99 atoms): 944 to 1,715 s each on 16 vCPUs (AMD EPYC).", "r²SCAN+rVV10 elastic constants in VASP, 6 runs (96 to 102 atoms): 1,347 to 3,643 s each on 16 vCPUs (AMD EPYC, Intel Xeon).", "HSE06 levels in VASP, 4 runs (96 to 99 atoms): 320 to 546 s each on 16 vCPUs (AMD EPYC, Intel Xeon).", "r²SCAN optical spectrum in VASP, 4 runs (96 to 99 atoms): 879 to 1,398 s each on 16 vCPUs (AMD EPYC)."]}